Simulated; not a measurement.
{"material": "amorphous Si₆₃Y₃₇ oxynitride with 11% N", "family": "silicate, aluminate and oxynitride glasses", "design": {"Al": 0, "Mg": 0, "Sr": 0, "La": 0, "Y": 37, "Sc": 0, "Ta": 0, "Ti": 0, "nitrogen": 11}, "nominal_atomic_percent": {"Si": 23.16, "Y": 13.6, "O": 56.28, "N": 6.96}, "method": "A learned potential (a NEP fitted to r²SCAN) cooled 16 melts of about 399 atoms from 3937 K at 7 K/ps in LAMMPS. Anions were kept from pairing in the melts, and any percentage of N in the name is of the anions. The densities and neighbours are the potential's, at 300 K, over the 16 that stayed amorphous. The mean coordination counts the anions around a cation, which lie within 2.1 Å of Si and 3 Å of Y, or 0.1 Å more for nitrogen. The neighbours are counted in the same way. The rest are means over small cells, which the potential quenched faster. r²SCAN in the DFT code relaxed the atoms without spin, in a cell whose volume the potential had set, and HSE06 was run on the result. A gap lies between a cell's highest filled and lowest empty levels at Γ, so tail and defect states count. The formation energy is from the elements' crystals and O₂ and N₂ molecules, with no correction. The quench is many orders of magnitude faster than any real melt's, and the glass has no hydrogen or pores, so a deposited film may be denser or lighter. This composition may crystallise, unmix or lose nitrogen when it is really melted.", "check_against_measurements": {"summary": "This method's density was compared with 56 measurements on bulk silicate, aluminate and oxynitride glasses, of which 23 were new after the potential's last refit. It was 4% low on average and 11% low at worst, in the only glass with Ta, and a change between two glasses was off by 3.7% (root mean square). Only one glass had Ti, and every one with nitrogen also had Mg, Sr, Sc, Y or La. The number density is the same quantity over the known mean mass, so it has the same errors. No deposited film was compared, and nor was any gap, formation energy or coordination number.", "properties": {"density": {"bar": "met", "least_change_taken_as_resolved": "8%"}, "number density": {"bar": "met", "least_change_taken_as_resolved": "8%"}}}, "density_g_per_cm3": {"mean": 3.512, "standard_error": 0.011}, "atoms_per_nm3": {"mean": 74.032, "standard_error": 0.222}, "mean_coordination": {"mean": 4.945, "standard_error": 0.009}, "formation_energy_ev_per_atom": {"mean": -3.013, "standard_error": 0.013}, "r2scan_gap_ev": {"mean": 4.19, "standard_error": 0.128}, "hse06_gap_ev": {"mean": 5.151, "standard_error": 0.138}, "each_glass_density_g_per_cm3": [3.532, 3.47, 3.497, 3.538, 3.487, 3.531, 3.49, 3.462, 3.525, 3.508, 3.592, 3.591, 3.447, 3.449, 3.563, 3.518], "neighbours": {"Si": {"O": {"number": 3.302, "distance_angstrom": 1.64}, "N": {"number": 0.705, "distance_angstrom": 1.714}}, "Y": {"O": {"number": 6.033, "distance_angstrom": 2.372}, "N": {"number": 0.51, "distance_angstrom": 2.513}}}, "small_cells": {"asked": 6, "relaxed": 6, "with_hse06": 6, "whose_relaxation_ended_early": 0, "with_crystalline_order": 0}, "run_times": ["a learned potential's quench at 7 K/ps in LAMMPS, 4 melts to a run, 4 runs (400 atoms): 3,274 to 4,232 s each on 4 vCPUs (AMD EPYC, Intel Xeon).", "a learned potential's quench of 6 small cells in LAMMPS (79 atoms): 232 s on 4 vCPUs (AMD EPYC).", "r²SCAN relaxation, 6 runs (79 to 84 atoms): 33 to 52 s each on 16 vCPUs (AMD EPYC, Intel Xeon).", "r²SCAN single point, 6 runs (79 to 84 atoms): 5 to 11 s each on 16 vCPUs (AMD EPYC, Intel Xeon).", "HSE06 single point, 6 runs (79 to 84 atoms): 12 to 24 s each on 16 vCPUs (AMD EPYC, Intel Xeon)."]}